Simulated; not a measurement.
{"formula": "V2Te9", "space_group": "C2/c", "property": "band gap", "method": {"name": "HSE06, without phonons or spin–orbit coupling, but for the values that name the coupling", "program": "dft", "known_error": "In our tests on 44 magnetic insulators of 3d metals, HSE06 missed the measured gap, mostly an edge of absorption, by 0.7 eV on average, and was usually too wide."}, "notes": ["Whether the gap is direct is judged in the zone of the magnetic cell, which is twice as large as the crystal's primitive cell and folds its bands.", "HSE06 can open a false gap in a magnetic chalcogenide, pnictide or intermetallic compound of V, Cr, Fe, Co or Ni that is really a metal, or make a real gap far too wide: in one of our tests three times the measured one.", "That is with the moments along c, and is only an estimate, since a magnet's band edges may be other states in the two methods.", "The remaining notes are on the crystal's structure and ground state.", "r²SCAN+rVV10 can choose the wrong magnetic order, or give one to a crystal that really has none."], "structure": {"cell": {"a": 11.591, "b": 13.479, "c": 8.926, "beta": 93.46}, "sites": [["V", "8f", 0.1244, 0.2348, 0.4126], ["Te", "4e", 0, 0.086, 0.25], ["Te", "8f", 0.0648, 0.1515, 0.9484], ["Te", "8f", 0.1009, 0.3202, 0.1185], ["Te", "8f", 0.1637, 0.3362, 0.684], ["Te", "8f", 0.2469, 0.4163, 0.4386]], "relaxed_in": "r²SCAN+rVV10", "starting_structure": "a guess, made by putting other elements into another crystal's structure, and relaxing or resizing it with learned potentials"}, "values": {"band_gap_eV": 0.81, "gap_type": "indirect", "least_direct_gap_eV": 0.92, "band_gap_with_spin_orbit_eV": 0.78}, "ground_state": {"method": "r²SCAN+rVV10", "program": "dft", "energy_above_hull_meV_per_atom": 89, "band_gap_eV": 0.45, "band_gap_with_spin_orbit_eV": 0.43, "magnetic_order": "antiferromagnetic"}, "notes_on_the_results": {"notes": ["The gap with spin–orbit coupling is HSE06's, less the 0.03 eV that the coupling takes from the gap in r²SCAN+rVV10 on this structure."]}, "run_times": {"this_property": ["HSE06 single point with band energies (44 atoms, 4 k-points, bands at 3 k-points, spin-polarised): 3.1 min on 32 vCPUs (AMD EPYC).", "PBEsol+U single point, 6 runs (44 atoms, 2 k-points, spin-polarised): 27 to 37 s each on 4 vCPUs (AMD EPYC), summing to 3.4 min.", "PBEsol+U search for the lowest filling of the orbitals (44 atoms, 2 k-points, spin-polarised, light settings): 52 s on 4 vCPUs (AMD EPYC).", "HSE06 single point (44 atoms, 4 k-points, spin-polarised): 22 min on 32 vCPUs (AMD EPYC).", "Together these used 13 vCPU-hours."]}}